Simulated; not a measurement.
{"formula": "HfPd5Sn", "space_group": "P4/mmm", "property": "optical response and colour of a metal", "method": {"name": "r²SCAN", "program": "dft", "known_error": "In our tests on 21 metals, its reflectance near 633 nm missed the measured one by 4 percentage points in the median, but by 19 to 28 in copper, TiN and AuAl₂, and in an earlier test by 38 in VN."}, "notes": ["The spectrum is that of independent particles, without local fields or spin–orbit coupling. The free electrons' damping isn't calculated, but taken as 0.1 eV. The transitions between bands are smeared by 0.1 eV, and their lifetimes, which would smooth peaks and dips, are left out.", "A reflectance is a flat surface's at normal incidence, and the colour is that of its mirror reflection in daylight. They and ε are means over polarisations. The film is free-standing and has that mean ε, and the sunlight is AM1.5G. The sphere is far smaller than the wavelength, and a value for a range is a mean over photon energy.", "The lowest plasmon is taken as the first energy at which ε₁ rises through zero with an ε₂ under 2, or under 5 if that zero is sharp. The strongest peak of energy loss can lie far higher. Over 8 eV ε₁ often grazes zero, so the plasmon can be many eV wide, and another zero could have counted. Its energy hasn't been tested against measurement."], "values": {"unscreened_plasma_energy_of_free_electrons_eV": 2.87, "least_unscreened_plasma_energy_over_polarisations_eV": 2.76, "polarisation_of_plasmon_and_onset": "none, as they are those of the mean ε", "lowest_plasmon_eV": 9.79, "interband_onset_eV": null, "reflectance_percent": {"450 nm": 60, "550 nm": 62, "633 nm": 63, "650 nm": 63}, "permittivity_at_633_nm": {"ε1": 6.3, "ε2": 42}, "interband_ε2": {"0.5 eV": 4.1, "0.75 eV": 21, "1 eV": 28, "1.25 eV": 22, "1.5 eV": 28, "2 eV": 41, "3 eV": 17, "5 eV": 7.9}, "colour_CIELAB": {"L*": 83, "a*": -1, "b*": 3, "C*": 3}, "sunlight_absorbed_by_an_opaque_piece_percent": 42, "daylight_through_a_10_nm_film_percent": 13, "width_of_hyperbolic_range_eV": 0.0, "absorption_of_a_small_sphere_in_water_um2_per_um3": {"400 to 700 nm": 11, "700 to 1350 nm": 2.5}, "mean_interband_ε2_from_800_to_2500_nm": 22}, "structure": {"cell": {"a": 4.039, "c": 7.383}, "sites": [["Hf", "1a", 0, 0, 0], ["Pd", "1c", 0.5, 0.5, 0], ["Pd", "4i", 0, 0.5, 0.2607], ["Sn", "1d", 0.5, 0.5, 0.5]], "relaxed_in": "r²SCAN", "starting_structure": "a guess, made by putting other elements into a known structure and scaling its cell"}, "ground_state": {"method": "r²SCAN", "program": "dft", "energy_above_hull_meV_per_atom": 24, "magnetic_order": "none"}, "notes_on_the_results": {"notes": ["The free electrons' plasma energy is 2.87 eV (2.9 across c and 2.8 along c). The mean ε₁ first rises through zero at 0.44 eV, but with an ε₂ of 13 that is too damped to count as a plasmon. The lowest zero that is sharp, or has little loss, is the plasmon at 9.79 eV.", "Up to 8 eV, the mean ε₂ of the transitions between bands has a local peak of 43 at 1.9 eV. It is already over 1 at 0.3 eV, the lowest energy that is looked at, so no onset is given. A clear window, in which it stays under 1 just above the plasmon, is looked for only where the plasmon lies under 5 eV.", "At 633 nm, depending on the polarisation, it reflects 65% across c and 61% along c, a contrast of 4 points.", "The absorption of a small sphere of it in water has no strong, clear peak between 0.5 and 5 eV, but rises to 64 μm² per μm³ by 5 eV. The sphere's plasmon needs ε₁ near −3.5 and a small ε₂.", "From 1.99 eV to 2.47 eV, ε₁ is negative for one polarisation and positive for another, and that is the widest of several such stretches. But to count as hyperbolic it has to be larger in size than ε₂ in both, and no such range is 0.05 eV wide. Within that stretch it comes nearest at 2.32 eV, where ε is −7.9 + 24i across c and 13 + 39i along c."]}, "run_times": {"this_property": ["r²SCAN single point with independent-particle optics (7 atoms, 486 k-points, 133 bands, k·p interpolation between the k-points): 85 s on 4 vCPUs (AMD EPYC)."]}}